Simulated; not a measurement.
{"formula": "NaNb3O8", "space_group": "Ibam", "property": "electric field gradients and quadrupole couplings", "method": {"name": "r²SCAN", "program": "dft", "known_error": "In our tests on 74 crystals, 83 quadrupole couplings of various elements lay typically 10% from the measured ones, and within 25% four times in five, though small ones can be far off."}, "notes": ["The gradients are for atoms at rest. Vzz is the tensor's principal value of largest size. A coupling is the size of eQVzz/h, for the isotope's tabulated quadrupole moment Q (Stone, IAEA, INDC(NDS)-0833, 2021). A site's number counts its element's sites in the structure's order.", "The remaining notes are on the crystal's structure and ground state.", "A real form can lie above another if it is made at high pressure or temperature. DFT can also misrank two forms, as r²SCAN puts rutile above anatase, and hcp Co above bcc.", "The gap in r²SCAN is typically 20 to 30% too narrow, by our tests."], "values": {"sites": {"Na": {"Vzz_1e21_V_per_m2": 0.7, "asymmetry": 0.33, "Vzz_axis": "along a", "isotope": "23Na", "quadrupole_coupling_size_MHz": 1.75, "highest_NQR_line_MHz": 0.891}, "Nb1": {"Vzz_1e21_V_per_m2": -4.4, "asymmetry": 0.02, "isotope": "93Nb", "quadrupole_coupling_size_MHz": 34.0, "highest_NQR_line_MHz": 5.67}, "Nb2": {"Vzz_1e21_V_per_m2": 13.0, "asymmetry": 0.79, "isotope": "93Nb", "quadrupole_coupling_size_MHz": 101, "highest_NQR_line_MHz": 15.9}, "O1": {"Vzz_1e21_V_per_m2": -1.92, "asymmetry": 0.06, "isotope": "17O", "quadrupole_coupling_size_MHz": 1.19, "highest_NQR_line_MHz": 0.357}, "O2": {"Vzz_1e21_V_per_m2": -4.04, "asymmetry": 0.18, "isotope": "17O", "quadrupole_coupling_size_MHz": 2.5, "highest_NQR_line_MHz": 0.745}, "O3": {"Vzz_1e21_V_per_m2": 3.22, "asymmetry": 0.19, "isotope": "17O", "quadrupole_coupling_size_MHz": 1.99, "highest_NQR_line_MHz": 0.593}}}, "structure": {"cell": {"a": 7.35, "b": 10.272, "c": 7.089}, "sites": [["Na", "4a", 0, 0, 0.25], ["Nb", "4b", 0.5, 0, 0.25], ["Nb", "8j", 0.2467, 0.2371, 0], ["O", "8j", 0.0183, 0.1653, 0], ["O", "8j", 0.1038, 0.5789, 0], ["O", "16k", 0.1992, 0.3619, 0.1995]], "relaxed_in": "r²SCAN", "starting_structure": "a measured one from the Crystallography Open Database"}, "ground_state": {"method": "r²SCAN", "program": "dft", "energy_above_hull_meV_per_atom": 13, "magnetic_order": "none"}, "notes_on_the_results": {"notes": ["The remaining notes are on the crystal's structure and ground state.", "The crystal lies 13 meV per atom above another structure of this formula, one built by analogy with a form of LiNb₃O₈, in space group P2_1/c."]}, "run_times": {"this_property": ["r²SCAN single point with electric field gradients (24 atoms, 144 k-points): 20 s on 4 vCPUs (AMD EPYC)."]}}